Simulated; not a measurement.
{"formula": "WAs2", "space_group": "C2/m", "property": "relaxed structure and formation energy", "method": {"name": "r²SCAN", "program": "our DFT code", "known_error": "On compounds other than oxides and halides in our tests, it missed measured formation enthalpies by 0.06 eV per atom and volumes by 1.6% on average."}, "notes": ["A learned potential took the relaxation's first steps, and DFT finished it. No distortion of lower symmetry was looked for, except any that an order of spins or orbitals brings, so the crystal may be unstable against one.", "The values with spin–orbit coupling rest on a further run, with no atom moved. All the others leave it out. In our tests on six compounds, our DFT code and VASP differed by 0.01 eV per atom on average in the coupling's effect on the formation energy.", "The hull is built from a list of measured and predicted phases of these elements, in the same method. Most of those were relaxed by a learned potential and then loosely by DFT, which in a few left the potential's cell as it was.", "In our tests the cohesive energies of 22 transition metals missed by 0.4 eV per atom on average, and a compound carries its elements' errors in proportion.", "The states at the Fermi level are averaged over about 0.1 eV.", "A label such as As1 counts that element's sites, in the structure's order.", "The formation energy is relative to bcc W and black As (not its usual form)."], "caution": "Some of these results are doubtful; see the notes after them.", "structure": {"cell": {"a": 9.072, "b": 3.35, "c": 7.711, "beta": 119.38}, "sites": [["W", "4i", 0.1527, 0, 0.2014], ["As", "4i", 0.1454, 0, 0.5321], ["As", "4i", 0.4036, 0, 0.1072]], "relaxed_in": "r²SCAN", "before_relaxation": {"source": "a calculated one from the Materials Project", "space_group": "C2/m", "cell": {"a": 9.08, "b": 3.35, "c": 7.72, "beta": 119.42}, "sites": [["W", "4i", 0.153, 0, 0.2017], ["As", "4i", 0.1451, 0, 0.5318], ["As", "4i", 0.4037, 0, 0.1071]]}}, "values": {"formation_energy_eV_per_atom": -0.065, "energy_above_hull_meV_per_atom": 17, "cohesive_energy_eV_per_atom": 4.63, "band_gap_eV": 0.0, "states_at_fermi_level_per_eV_per_atom": 0.35, "unenhanced_sommerfeld_coefficient_mJ_per_K2_per_mol_of_atoms": 0.81, "density_g_per_cm3": 10.86, "volume_Å3_per_atom": 17.01, "magnetic_order": "none", "formation_energy_with_spin_orbit_eV_per_atom": -0.048, "band_gap_with_spin_orbit_eV": 0.0, "states_at_fermi_level_with_spin_orbit_per_eV_per_atom": 0.33, "dimensions_of_bonding": 3, "is_polar": false, "nearest_neighbours_Å": {"As–As": 2.43, "W–As": 2.58}, "neighbours": {"W": "8 As at 2.58 to 2.74 Å and 3 W (1 at 2.98 and 2 at 3.35 Å)", "As1": "3 As (1 at 2.43 and 2 at 2.75 Å) and 3 W (1 at 2.58 and 2 at 2.59 Å)", "As2": "5 W (2 at 2.61, 1 at 2.71 and 2 at 2.74 Å) and 3 As (1 at 2.94 and 2 at 2.96 Å)"}, "lowest_mixture_of_other_formulas": [{"formula": "W2As3", "space_group": "C2/m", "share_of_atoms": 0.833, "formation_energy_eV_per_atom": -0.098, "structure_is_from": "the Materials Project"}, {"formula": "As", "share_of_atoms": 0.167}], "energy_above_that_mixture_meV_per_atom": 17}, "notes_on_the_results": {"notes": ["Learned potentials relaxed some other structures of this formula and put them higher, and DFT didn't calculate them, so one may still be lower. The nearest is in space group Cmc2_1, and is estimated to lie about 50 meV per atom higher.", "The relaxed crystal is itself among the listed phases, one from the Materials Project, and the Materials Project or the COD lists a sample in its space group.", "No lower state came from starting with parallel or opposed spins."]}, "run_times": {"relaxation_and_ground_state": ["Our DFT code, r²SCAN single point, 8 runs (6 atoms): from 8 s (384 k-points, light settings) to 86 s (384 k-points, spin-polarised, light settings) on 4 vCPUs, summing to 4.6 min.", "Our DFT code, r²SCAN single point, 4 runs (12 atoms, 200 k-points, spin-polarised, light settings): 12 to 44 s each on 16 vCPUs (AMD EPYC), summing to 1.9 min.", "Our DFT code, r²SCAN relaxation (6 atoms, 400 k-points, 8 steps): 34 s on 16 vCPUs (Intel Xeon).", "Our DFT code, r²SCAN single point with band energies (6 atoms, 480 k-points, bands at 590 k-points): 10 s on 16 vCPUs (AMD EPYC).", "Our DFT code, r²SCAN single point with density of states (6 atoms, 225 k-points, 1,800-point k-mesh for the density of states): 5 s on 16 vCPUs (AMD EPYC).", "Our DFT code, r²SCAN+SOC single point with density of states (6 atoms, 225 k-points, 1,800-point k-mesh for the density of states): 56 s on 16 vCPUs (AMD EPYC).", "Together these used 77 vCPU-minutes."]}}